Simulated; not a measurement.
{"formula": "Ba2Zn2(PO4)2(TeO3)", "space_group": "P2_1/c", "property": "relaxed structure and formation energy", "method": {"name": "r²SCAN", "program": "dft", "known_error": "On oxides and halides in our tests, it missed measured formation enthalpies by 0.07 eV per atom and volumes by 1% on average. Its competing phases and elements may have used one too. Put on one zero, their energies agreed within 0.13 meV per atom in nine of ten, but about one magnetic run in fifty ended in another state."}, "notes": ["A learned potential took the relaxation's first steps, and DFT finished it. No distortion of lower symmetry was looked for, except any that an order of spins or orbitals brings, so the crystal may be unstable against one.", "The values with spin–orbit coupling rest on a further run, with no atom moved. All the others leave it out.", "The hull is built from a list of measured and predicted phases of these elements, in the same method. Most of those were relaxed by a learned potential and then loosely by DFT, which in a few left the potential's cell as it was.", "A label such as Ba1 counts that element's sites, in the structure's order.", "Our list of phases has no other structure of this formula, so none was compared.", "The gap in r²SCAN is typically 20 to 30% too narrow, by our tests."], "values": {"formation_energy_eV_per_atom": -2.419, "energy_above_hull_meV_per_atom": 0, "cohesive_energy_eV_per_atom": 5.05, "band_gap_eV": 4.66, "gap_is_direct": false, "least_direct_gap_eV": 4.71, "density_g_per_cm3": 4.79, "volume_Å3_per_atom": 14.86, "magnetic_order": "none", "formation_energy_with_spin_orbit_eV_per_atom": -2.416, "band_gap_with_spin_orbit_eV": 4.62, "least_direct_gap_with_spin_orbit_eV": 4.67, "dimensions_of_bonding": 3, "is_polar": false, "nearest_neighbours_Å": {"P–O": 1.53, "Te–O": 1.83, "Zn–O": 1.91, "Ba–O": 2.62}, "neighbours": {"Ba1": "9 O at 2.66 to 3.11 Å", "Ba2": "10 O at 2.62 to 3.28 Å", "Zn1 and Zn2": "4 O at 1.91 to 2.00 Å [ZnO₄, with angles of 94 to 128°]", "P1 and P2": "4 O at 1.53 to 1.56 Å", "Te": "3 O (1 at 1.83, 1 at 1.89 and 1 at 1.93 Å) [TeO₃ trigonal pyramid]", "O1, O4, O5 and O8": "1 P at 1.54 to 1.56 Å, 1 Zn at 1.92 to 1.98 Å (P–O–Zn 119 to 132°) and 2 Ba at 2.74 to 3.17 Å", "O2": "1 P at 1.54 Å and 3 Ba (1 at 2.81 and 2 at 2.82 Å)", "O3": "1 Te at 1.83 Å and 1 Ba at 2.66 Å", "O6": "1 Te at 1.89 Å, 1 Zn at 1.94 Å (Te–O–Zn 112°) and 1 Ba at 2.74 Å", "O7": "2 Zn at 1.91 and 1.94 Å and 1 Te at 1.93 Å", "O9": "1 P at 1.53 Å and 3 Ba (1 at 2.62, 1 at 2.94 and 1 at 3.28 Å)", "O10": "1 P at 1.55 Å, 1 Zn at 2.00 Å (P–O–Zn 138°) and 1 Ba at 2.87 Å", "O11": "1 P at 1.53 Å and 2 Ba at 2.77 and 2.90 Å"}, "shortest_distances_of_other_pairs_Å": {"Zn–Zn": 3.26, "Ba–P": 3.45, "Ba–Zn": 3.65}, "lowest_mixture_of_other_formulas": [{"formula": "BaZn2(PO4)2", "space_group": "P2_1/c", "share_of_atoms": 0.361, "formation_energy_eV_per_atom": -2.508, "structure_is_from": "the Materials Project"}, {"formula": "Ba3(PO4)2", "space_group": "R-3m", "share_of_atoms": 0.241, "formation_energy_eV_per_atom": -3.151, "structure_is_from": "the Materials Project"}, {"formula": "Ba3Zn3(TeO6)(PO4)2", "space_group": "P321", "share_of_atoms": 0.213, "formation_energy_eV_per_atom": -2.428, "structure_is_from": "the Materials Project"}, {"formula": "Zn2Te3O8", "space_group": "C2/c", "share_of_atoms": 0.181, "formation_energy_eV_per_atom": -1.279, "structure_is_from": "the Materials Project"}, {"formula": "Te", "share_of_atoms": 0.005}], "energy_above_that_mixture_meV_per_atom": -7}, "structure": {"cell": {"a": 7.031, "b": 16.15, "c": 9.805, "beta": 106.03}, "sites": [["Ba", "4e", 0.2231, 0.2398, 0.3865], ["Ba", "4e", 0.241, 0.5943, 0.9637], ["Zn", "4e", 0.0689, 0.5438, 0.3002], ["Zn", "4e", 0.3173, 0.6441, 0.5809], ["P", "4e", 0.274, 0.1013, 0.6641], ["P", "4e", 0.2956, 0.7139, 0.2733], ["Te", "4e", 0.3329, 0.0556, 0.1125], ["O", "4e", 0.1195, 0.6529, 0.2248], ["O", "4e", 0.1272, 0.1738, 0.626], ["O", "4e", 0.1436, 0.1321, 0.0326], ["O", "4e", 0.1516, 0.0197, 0.6557], ["O", "4e", 0.2125, 0.6995, 0.7175], ["O", "4e", 0.2123, 0.0189, 0.2514], ["O", "4e", 0.2396, 0.5379, 0.4895], ["O", "4e", 0.3674, 0.7193, 0.4368], ["O", "4e", 0.3951, 0.0944, 0.5572], ["O", "4e", 0.4051, 0.1124, 0.8186], ["O", "4e", 0.4609, 0.6872, 0.2094]], "relaxed_in": "r²SCAN", "before_relaxation": {"source": "a measured one from the Crystallography Open Database", "space_group": "P2_1/c", "cell": {"a": 7.021, "b": 16.166, "c": 9.819, "beta": 106.13}, "sites": [["Ba", "4e", 0.2228, 0.2402, 0.3853], ["Ba", "4e", 0.2431, 0.5938, 0.9653], ["Zn", "4e", 0.0675, 0.5437, 0.3005], ["Zn", "4e", 0.3146, 0.6439, 0.582], ["P", "4e", 0.2735, 0.101, 0.6629], ["P", "4e", 0.2956, 0.7141, 0.2744], ["Te", "4e", 0.3322, 0.0559, 0.1111], ["O", "4e", 0.1194, 0.6529, 0.2256], ["O", "4e", 0.128, 0.1735, 0.6245], ["O", "4e", 0.1405, 0.1315, 0.033], ["O", "4e", 0.1492, 0.0202, 0.6547], ["O", "4e", 0.2101, 0.7, 0.7193], ["O", "4e", 0.2153, 0.0177, 0.2507], ["O", "4e", 0.2443, 0.5371, 0.4885], ["O", "4e", 0.3673, 0.7187, 0.4372], ["O", "4e", 0.3932, 0.0933, 0.5558], ["O", "4e", 0.4067, 0.1121, 0.8173], ["O", "4e", 0.4606, 0.6886, 0.2103]]}}, "measured": ["Measured at an unlisted temperature: a = 7.021 Å, b = 16.166 Å, c = 9.819 Å and β = 106.13° (Xia and Li, Dalton transactions, 2016; COD 7038844). The relaxed volume is 0.1% smaller. In the measured cell, the relaxed fractional coordinates put every atom within 0.04 Å of its measured place."], "notes_on_the_results": {"notes": ["Through its 9 O, Ba1 shares a face with 1 Ba, edges with 2 Ba, 1 Zn and 3 P, and corners with 3 Ba, 2 Zn, 2 P and 1 Te. Through its 10 O, Ba2 shares a face with 1 Ba, edges with 4 Ba, 2 Zn and 4 P, and corners with 1 Ba, 2 Zn, 1 P and 1 Te. Through its 4 O, Zn1 shares edges with 2 Ba, and corners with 1 Ba, 1 Zn (Zn–O–Zn 115°), 2 P and 2 Te. Through its 4 O, Zn2 shares an edge with 1 Ba, and corners with 3 Ba, 1 Zn (Zn–O–Zn 115°), 3 P and 1 Te. Through its 4 O, P1 shares edges with 4 Ba, and corners with 1 Ba and 2 Zn. Through its 4 O, P2 shares edges with 3 Ba, and corners with 2 Ba and 3 Zn. Through its 3 O, Te shares corners with 2 Ba and 3 Zn.", "The formation energy is relative to bcc Ba, hcp Zn, black P (measured enthalpies usually start from red P or else from white P, which lies higher), trigonal Te and O₂ molecules.", "The relaxed crystal is itself among the listed phases, one from the Materials Project, and the Materials Project or the COD lists a sample in its space group.", "No moments survive from a start with parallel spins.", "The band gap is indirect, from the zone-boundary point k = (0.5, 0, −0.5) to a point near k = (0.15, 0, −0.36). The least direct gap lies at a point near k = (0.42, 0, −0.43). Here k is in the reciprocal axes of the conventional cell."]}, "run_times": {"relaxation_and_ground_state": ["The learned potential PET-MAD, first guess at the structure, which DFT may not use (72 atoms): 26 s on 4 vCPUs (AMD EPYC).", "r²SCAN single point, 3 runs (72 atoms): from 17 s (6 k-points) to 48 s (40 k-points) on 16 vCPUs (AMD EPYC), summing to 1.8 min.", "r²SCAN relaxation (72 atoms, 12 k-points, 6 steps): 45 s on 16 vCPUs (AMD EPYC).", "r²SCAN single point with band energies, 3 runs (72 atoms, 12 k-points): from 48 s (bands at 30 k-points) to 66 s (bands at 49 k-points) on 16 vCPUs (AMD EPYC), summing to 2.8 min.", "r²SCAN+SOC single point with band energies (72 atoms, 6 k-points, bands at 14 k-points): 1.8 min on 16 vCPUs (AMD EPYC).", "Together these used 1.9 vCPU-hours."]}}